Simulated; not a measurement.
{"material": "amorphous Hf₅₈Al₃₇Y₅ oxide", "family": "amorphous high-κ oxides", "design": {"base": "Hf", "second": "Al", "second_percent": 37, "third": "Y", "third_percent": 5, "fourth": null, "fourth_percent": 0, "nitrogen": 0}, "nominal_atomic_percent": {"Al": 13.26, "Hf": 20.79, "O": 64.16, "Y": 1.79}, "method": "One cell of this glass, which learned potentials quenched from the melt and DFT then relaxed. One cell's values scatter about the glass's. Springs kept the hot anions from pairing. So fast a quench leaves more disorder than a real glass has, and the composition may really crystallise or unmix. VASP then calculated the cells in r²SCAN+rVV10 at one k-point, without spin. A cell counts as relaxed if no force is over 0.15 eV/Å. A learned potential proposes how the ions follow a strain or a field, and directions in which it slides are pinned. That can leave one cell's modulus a fifth too high. The moduli are Voigt's averages, an upper bound. Neighbours are counted within 1.32 times the cation's usual distance to its three nearest anions, and their means are over the cations. The mean bond length averages each kind of bond's median. The formation energy is from the elements' crystals and molecules, whose runs had their own cutoff and k-meshes, with no correction. The electrons' responses are plain r²SCAN's. The spectrum is of independent electrons on a finer mesh, with the empty bands raised by HSE06's shift. Tauc's line is fitted where α is 30,000 to 200,000 per cm, and no gap is given where it ends well below the cells' lowest transitions. The index is at 633 nm, from ε∞ in a finite field, with that spectrum's dispersion.", "check_against_measurements": {"summary": "Against measurements on dense films and bulk glasses of oxides and oxynitrides, this method's mean error, and its root-mean-square error in a change, were: density 1% low and 5% (45 cases); Young's modulus 18% low and 21% (29 cases); index 1% high and 3% (34 cases); dielectric constant κ 3% low and 37% (76 cases); Tauc gap 13% low and 23% (31 cases, and 1 with no value). Over amorphous materials of all sorts, they were 1% high and 2% for 50 bond lengths, and 1% high and 13% for 53 coordination numbers. No formation energy or thermal conductivity was compared.", "properties": {"density": {"bar": "met", "least_change_taken_as_resolved": "12%"}, "Young's modulus": {"bar": "missed, with an error in a change of 21% (23% among films), against a bar of 11% and 64% for predicting no change", "least_change_taken_as_resolved": "26%"}, "refractive index": {"bar": "missed, with an error in a change of 4.1% among films, against a bar of 3.5% and 19% for predicting no change", "least_change_taken_as_resolved": "7%"}, "dielectric constant κ": {"bar": "missed, with an error in a change of 37% (45% among films), against a bar of 15% and 90% for predicting no change", "least_change_taken_as_resolved": "57%"}, "Tauc gap": {"bar": "missed, with an error in a change of 23%, against a bar of 9% and 39% for predicting no change", "least_change_taken_as_resolved": "26%"}, "mean bond length": {"bar": "missed, with an error in a change of 2.7% among films, against a bar of 2% and 22% for predicting no change", "least_change_taken_as_resolved": "4%"}, "mean coordination number": {"bar": "missed, with an error in a change of 13% (15% among films), against a bar of 10% and 69% for predicting no change", "least_change_taken_as_resolved": "17%"}}}, "atoms_in_the_cell": {"Al": 14, "Hf": 21, "O": 66, "Y": 2}, "density_g_per_cm3": 7.363, "youngs_modulus_gpa": 128.094, "mean_coordination": 5.703, "mean_bond_length_angstrom": 2.03, "formation_energy_ev_per_atom": -3.553, "static_dielectric_constant": 15.542, "refractive_index": 1.965, "tauc_gap_ev": 5.712, "bulk_modulus_gpa": 111.907, "shear_modulus_gpa": 48.92, "electronic_dielectric_constant": 3.764, "hse06_gap_between_levels_at_gamma_ev": 5.799, "failures": [], "structure_from_the_learned_potential": {"cubic_cell_side_angstrom": 10.686, "positions_angstrom": {"Al": [[4.96, 4.265, 5.192], [6.116, 1.963, 6.212], [7.585, 2.557, 4.019], [3.093, 8.325, 2.736], [0.81, 8.472, 8.454], [8.961, 10.199, 2.735], [4.632, 6.216, 9.64], [7.16, 6.991, 2.872], [2.667, 2.829, 0.994], [6.175, 9.304, 1.506], [3.073, 1.252, 5.873], [2.346, 0.171, 8.427], [10.022, 10.248, 5.61], [2.279, 9.334, 5.233]], "Hf": [[4.353, 8.835, 7.584], [5.937, 1.673, 1.327], [6.857, 3.601, 9.027], [0.714, 10.531, 0.957], [2.169, 6.098, 7.009], [8.955, 7.899, 0.152], [4.734, 7.197, 4.931], [3.427, 3.366, 8.361], [1.011, 1.681, 3.664], [7.616, 8.486, 7.484], [9.499, 0.451, 8.634], [4.54, 5.014, 1.747], [7.94, 5.195, 5.536], [3.638, 9.163, 10.551], [6.111, 0.533, 9.055], [5.738, 10.401, 4.15], [0.404, 3.058, 6.4], [9.785, 4.795, 2.607], [2.248, 4.865, 3.88], [10.619, 3.27, 10.005], [9.406, 5.675, 8.224]], "O": [[6.099, 5.724, 4.883], [7.296, 7.985, 1.336], [8.625, 6.363, 3.698], [8.925, 9.979, 6.962], [7.232, 10.451, 2.416], [1.682, 4.171, 7.449], [0.692, 6.053, 2.794], [0.586, 10.247, 8.291], [3.623, 5.43, 5.553], [10.262, 2.254, 8.087], [3.649, 5.473, 8.377], [3.56, 6.592, 3.154], [2.076, 3.027, 10.029], [7.137, 1.896, 10.32], [6.262, 5.691, 2.189], [8.774, 4.074, 9.452], [1.885, 1.453, 1.805], [5.015, 7.941, 9.372], [2.07, 8.693, 1.201], [7.172, 2.657, 2.376], [7.097, 1.853, 7.698], [6.291, 8.267, 3.802], [2.204, 0.354, 4.557], [4.951, 2.306, 9.114], [2.201, 2.774, 5.163], [6.127, 9.957, 7.419], [4.445, 2.995, 1.052], [2.559, 8.341, 8.809], [0.518, 3.658, 3.731], [10.251, 0.721, 2.637], [1.654, 8.514, 3.741], [8.283, 7.242, 8.997], [0.309, 5.22, 9.607], [9.732, 9.323, 1.412], [10.227, 3.524, 1.19], [2.422, 1.73, 7.553], [1.148, 5.856, 5.301], [7.968, 9.928, 9.326], [10.313, 1.008, 10.417], [7.227, 1.026, 4.864], [3.149, 7.78, 6.233], [2.22, 10.678, 10.261], [7.377, 4.889, 7.502], [2.951, 10.188, 6.763], [4.144, 10.445, 8.897], [3.574, 6.322, 0.366], [0.411, 6.948, 7.665], [0.617, 9.089, 5.955], [4.682, 3.235, 6.692], [9.751, 4.529, 6.54], [5.738, 4.926, 10.058], [0.123, 8.199, 10.052], [4.894, 0.656, 2.737], [8.763, 3.843, 4.147], [2.374, 4.399, 1.773], [9.259, 9.422, 4.255], [4.213, 4.034, 3.577], [5.799, 7.697, 6.647], [6.58, 3.386, 5.223], [9.529, 6.288, 1.037], [4.802, 0.943, 5.566], [10.461, 1.294, 5.413], [4.015, 9.117, 4.331], [8.614, 7.011, 6.394], [5.596, 10.423, 0.24], [4.525, 8.707, 1.675]], "Y": [[10.544, 7.506, 4.487], [1.263, 6.41, 0.609]]}}, "structure_relaxed_by_dft": {"cubic_cell_side_angstrom": 10.652, "positions_angstrom": {"Al": [[4.96, 4.251, 5.181], [6.123, 1.955, 6.207], [7.597, 2.538, 4.021], [3.053, 8.299, 2.727], [0.777, 8.486, 8.373], [8.93, 10.163, 2.735], [4.62, 6.202, 9.608], [7.143, 6.972, 2.868], [2.683, 2.798, 0.988], [6.129, 9.269, 1.541], [3.06, 1.241, 5.848], [2.331, 0.185, 8.4], [9.993, 10.223, 5.602], [2.264, 9.293, 5.227]], "Hf": [[4.327, 8.806, 7.548], [5.964, 1.64, 1.346], [6.839, 3.587, 9.015], [0.688, 10.488, 0.927], [2.148, 6.078, 7.008], [8.9, 7.891, 0.135], [4.697, 7.163, 4.898], [3.427, 3.358, 8.332], [1.023, 1.668, 3.626], [7.577, 8.463, 7.463], [9.426, 0.504, 8.583], [4.542, 4.989, 1.712], [7.91, 5.178, 5.532], [3.618, 9.122, 10.514], [6.084, 0.514, 9.035], [5.72, 10.368, 4.168], [0.4, 3.096, 6.307], [9.748, 4.772, 2.593], [2.26, 4.834, 3.866], [10.612, 3.249, 9.951], [9.376, 5.666, 8.215]], "O": [[6.079, 5.711, 4.87], [7.262, 7.966, 1.34], [8.599, 6.337, 3.688], [8.89, 9.95, 6.944], [7.204, 10.435, 2.411], [1.682, 4.146, 7.42], [0.684, 6.014, 2.792], [0.566, 10.271, 8.253], [3.612, 5.405, 5.546], [10.239, 2.281, 8.021], [3.65, 5.46, 8.343], [3.539, 6.566, 3.135], [2.095, 3.013, 9.992], [7.136, 1.87, 10.292], [6.258, 5.665, 2.189], [8.756, 4.059, 9.44], [1.888, 1.428, 1.777], [5.004, 7.918, 9.33], [2.033, 8.668, 1.201], [7.204, 2.65, 2.375], [7.121, 1.833, 7.691], [6.265, 8.253, 3.774], [2.189, 0.341, 4.539], [4.956, 2.291, 9.084], [2.224, 2.765, 5.128], [6.099, 9.945, 7.365], [4.458, 2.955, 1.056], [2.528, 8.308, 8.758], [0.512, 3.632, 3.753], [10.224, 0.709, 2.621], [1.632, 8.457, 3.756], [8.225, 7.207, 8.965], [0.335, 5.21, 9.555], [9.677, 9.301, 1.399], [10.252, 3.517, 1.181], [2.437, 1.734, 7.519], [1.137, 5.79, 5.302], [7.928, 9.878, 9.296], [10.258, 1.029, 10.365], [7.225, 1.016, 4.873], [3.116, 7.748, 6.196], [2.209, 10.639, 10.221], [7.323, 4.873, 7.498], [2.931, 10.158, 6.739], [4.125, 10.408, 8.866], [3.557, 6.331, 0.359], [0.381, 6.934, 7.631], [0.613, 9.055, 5.983], [4.717, 3.245, 6.697], [9.705, 4.551, 6.535], [5.699, 4.902, 10.073], [0.09, 8.235, 9.987], [4.875, 0.64, 2.741], [8.766, 3.824, 4.169], [2.389, 4.368, 1.768], [9.238, 9.386, 4.248], [4.228, 4.022, 3.561], [5.769, 7.681, 6.606], [6.577, 3.372, 5.202], [9.499, 6.274, 1.018], [4.792, 0.956, 5.56], [10.434, 1.292, 5.383], [3.991, 9.092, 4.329], [8.574, 7.004, 6.364], [5.568, 10.377, 0.253], [4.482, 8.676, 1.679]], "Y": [[10.495, 7.45, 4.531], [1.238, 6.397, 0.608]]}}, "run_times": ["melt and quench on the learned potential PET-MAD-S 1.6 (with VASP's single points, to correct its pressure), 6 runs (98 to 103 atoms): 4,860 to 7,428 s each on 4 vCPUs (AMD EPYC, Intel Xeon).", "r²SCAN+rVV10 relaxation in VASP, 6 runs (98 to 103 atoms): 317 to 480 s each on 16 vCPUs (AMD EPYC, Intel Xeon).", "r²SCAN response to a field in VASP, 4 runs (98 to 103 atoms): 1,462 to 1,682 s each on 16 vCPUs (AMD EPYC).", "r²SCAN+rVV10 force constants in VASP, 4 runs (98 to 103 atoms): 432 to 1,629 s each on 16 vCPUs (AMD EPYC, Intel Xeon).", "r²SCAN+rVV10 elastic constants in VASP, 6 runs (98 to 103 atoms): 917 to 1,251 s each on 16 vCPUs (AMD EPYC, Intel Xeon).", "HSE06 levels in VASP, 4 runs (98 to 103 atoms): 212 to 367 s each on 16 vCPUs (AMD EPYC).", "r²SCAN optical spectrum in VASP, 4 runs (98 to 103 atoms): 689 to 774 s each on 16 vCPUs (AMD EPYC)."]}